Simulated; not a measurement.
{"formula": "KGd2AgS4", "space_group": "Cmcm", "property": "band gap", "method": {"name": "HSE06, without phonons or spin–orbit coupling", "program": "dft", "known_error": "In our tests on 80 compounds of Cu or Ag, HSE06 missed the measured gap by 0.35 eV on average, and was usually too narrow."}, "notes": ["HSE06 with spin–orbit coupling isn't set up here for magnets.", "Coordinates of k are in the reciprocal axes of the conventional cell.", "The remaining notes are on the crystal's structure and ground state.", "r²SCAN can choose the wrong magnetic order, or give one to a crystal that really has none."], "structure": {"cell": {"a": 4.075, "b": 13.537, "c": 14.222}, "sites": [["K", "4c", 0, 0.1156, 0.25], ["Ag", "4c", 0, 0.8368, 0.25], ["Gd", "8f", 0, 0.3679, 0.065], ["S", "4a", 0, 0, 0], ["S", "4c", 0, 0.4434, 0.25], ["S", "8f", 0, 0.2649, 0.6034]], "relaxed_in": "r²SCAN", "starting_structure": "a calculated one, made by putting other elements into a structure from the Materials Project or the Crystallography Open Database and relaxing it with the learned potential PET-OMat"}, "values": {"band_gap_eV": 2.24, "gap_type": "indirect", "valence_top_at": "Γ", "conduction_bottom_at": "zone-boundary point k = (0, 1, 0)", "least_direct_gap_eV": 2.34, "least_direct_gap_at": "zone-boundary point k = (0, 1, 0)", "band_gap_with_spin_orbit_eV": null}, "ground_state": {"method": "r²SCAN", "program": "dft", "energy_above_hull_meV_per_atom": 9, "band_gap_eV": 1.68, "magnetic_order": "antiferromagnetic"}, "run_times": {"this_property": ["HSE06 single point with band energies (16 atoms, 24 k-points, bands at 2 k-points, spin-polarised): 1.8 min on 16 vCPUs (Intel Xeon)."]}}